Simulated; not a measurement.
{"formula": "AgPt(SO4)2", "space_group": "C2/m", "property": "infrared spectrum", "method": {"name": "r²SCAN, from the harmonic vibrations at Γ and the Born charges, with those charges from Berry phases, and with the electronic permittivity in HSE06", "program": "dft", "known_error": "In our tests of r²SCAN on 200 measured infrared and Raman lines of 41 crystals, half of the frequencies were within 1.6% and nine in ten within 7%, soft ones worst, but no intensity was compared with a measurement; none of those tests was on a magnet."}, "notes": ["In our tests HSE06's electronic permittivity was 5% below the measured one in MnO, and 7 to 25% below PBEsol+U's in four oxides.", "By symmetry, the optical modes are 9Ag + 6Bg, seen in Raman spectra alone; and 7Au + 11Bu, seen in infrared spectra alone.", "Only a few kinds of bond are examined in naming a mode's motion, so it may also stretch others.", "The lines are at their harmonic, transverse frequencies. Stability away from Γ wasn't calculated. Intensities are areas, averaged over directions and for a mole of the formula as it's written. A relative one has the largest as 100, and is null where symmetry forbids the line. Brackets give the direction of the field that is absorbed. Only the main shares of the kinetic energy are given.", "The values leave out spin–orbit coupling.", "The remaining notes are on the crystal's structure and ground state.", "The magnetic orders were compared without spin–orbit coupling, which is strong on Pt, and can change which is lowest.", "r²SCAN can choose the wrong magnetic order, or give one to a crystal that really has none."], "caution": "The crystal's structure or ground state is in some doubt; see the notes after the results.", "values": {"infrared_active_lines": 18, "strongest_line_cm-1": 846, "its_intensity_km_per_mol": 3820, "total_intensity_km_per_mol": 9229, "highest_polar_longitudinal_frequency_cm-1": 1294, "lines": [{"frequency_cm-1": 46, "symmetry": "Au (∥ b)", "relative_intensity": 0, "raman_active": false, "kinetic_energy": "Ag 77%"}, {"frequency_cm-1": 67, "symmetry": "Bu (⊥ b)", "relative_intensity": 0, "raman_active": false, "kinetic_energy": "Ag 71%, Pt 20%"}, {"frequency_cm-1": 68, "symmetry": "Bg", "relative_intensity": null, "raman_active": true, "kinetic_energy": "O 100%", "motion": "turns SO₄ groups"}, {"frequency_cm-1": 88, "symmetry": "Ag", "relative_intensity": null, "raman_active": true, "kinetic_energy": "O 76%, S 24%", "motion": "shifts SO₄ groups"}, {"frequency_cm-1": 112, "symmetry": "Bu (⊥ b)", "relative_intensity": 1, "raman_active": false, "kinetic_energy": "Ag 59%, O 30%"}, {"frequency_cm-1": 120, "symmetry": "Au (∥ b)", "relative_intensity": 0, "raman_active": false, "kinetic_energy": "O 90%", "motion": "turns SO₄ groups"}, {"frequency_cm-1": 148, "symmetry": "Bu (⊥ b)", "relative_intensity": 0, "raman_active": false, "kinetic_energy": "O 41%, Pt 28%, Ag 25%"}, {"frequency_cm-1": 159, "symmetry": "Ag", "relative_intensity": null, "raman_active": true, "kinetic_energy": "O 71%, S 29%", "motion": "shifts SO₄ groups"}, {"frequency_cm-1": 188, "symmetry": "Au (∥ b)", "relative_intensity": 0, "raman_active": false, "kinetic_energy": "O 86%", "motion": "turns SO₄ groups"}, {"frequency_cm-1": 202, "symmetry": "Bg", "relative_intensity": null, "raman_active": true, "kinetic_energy": "O 72%, S 28%", "motion": "shifts SO₄ groups"}, {"frequency_cm-1": 210, "symmetry": "Bu (⊥ b)", "relative_intensity": 4, "raman_active": false, "kinetic_energy": "Pt 43%, O 42%"}, {"frequency_cm-1": 275, "symmetry": "Au (∥ b)", "relative_intensity": 7, "raman_active": false, "kinetic_energy": "O 70%, Pt 27%"}, {"frequency_cm-1": 285, "symmetry": "Bg", "relative_intensity": null, "raman_active": true, "kinetic_energy": "O 100%", "motion": "turns SO₄ groups"}, {"frequency_cm-1": 293, "symmetry": "Ag", "relative_intensity": null, "raman_active": true, "kinetic_energy": "O 83%, S 17%", "motion": "turns SO₄ groups"}, {"frequency_cm-1": 339, "symmetry": "Bu (⊥ b)", "relative_intensity": 1, "raman_active": false, "kinetic_energy": "O 62%, Pt 22%, S 15%"}, {"frequency_cm-1": 394, "symmetry": "Ag", "relative_intensity": null, "raman_active": true, "kinetic_energy": "O 97%", "motion": "bends SO₄ groups"}, {"frequency_cm-1": 410, "symmetry": "Bu (⊥ b)", "relative_intensity": 1, "raman_active": false, "kinetic_energy": "O 95%", "motion": "bends SO₄ groups"}, {"frequency_cm-1": 507, "symmetry": "Bg", "relative_intensity": null, "raman_active": true, "kinetic_energy": "O 100%", "motion": "bends SO₄ groups"}, {"frequency_cm-1": 528, "symmetry": "Au (∥ b)", "relative_intensity": 5, "raman_active": false, "kinetic_energy": "O 93%", "motion": "bends SO₄ groups"}, {"frequency_cm-1": 560, "symmetry": "Bu (⊥ b)", "relative_intensity": 3, "raman_active": false, "kinetic_energy": "O 74%, S 26%", "motion": "bends SO₄ groups"}, {"frequency_cm-1": 565, "symmetry": "Bg", "relative_intensity": null, "raman_active": true, "kinetic_energy": "O 66%, S 34%", "motion": "bends SO₄ groups"}, {"frequency_cm-1": 568, "symmetry": "Ag", "relative_intensity": null, "raman_active": true, "kinetic_energy": "O 74%, S 26%", "motion": "bends SO₄ groups"}, {"frequency_cm-1": 584, "symmetry": "Au (∥ b)", "relative_intensity": 3, "raman_active": false, "kinetic_energy": "O 65%, S 32%", "motion": "bends SO₄ groups"}, {"frequency_cm-1": 661, "symmetry": "Ag", "relative_intensity": null, "raman_active": true, "kinetic_energy": "O 83%, S 17%", "motion": "bends SO₄ groups"}, {"frequency_cm-1": 681, "symmetry": "Bu (⊥ b)", "relative_intensity": 6, "raman_active": false, "kinetic_energy": "O 81%, S 16%", "motion": "bends SO₄ groups"}, {"frequency_cm-1": 846, "symmetry": "Au (∥ b)", "relative_intensity": 100, "raman_active": false, "kinetic_energy": "O 61%, S 39%", "motion": "stretches S–O antisymmetrically"}, {"frequency_cm-1": 884, "symmetry": "Bg", "relative_intensity": null, "raman_active": true, "kinetic_energy": "O 62%, S 38%", "motion": "stretches S–O antisymmetrically"}, {"frequency_cm-1": 889, "symmetry": "Bu (⊥ b)", "relative_intensity": 27, "raman_active": false, "kinetic_energy": "O 86%", "motion": "stretches S–O"}, {"frequency_cm-1": 921, "symmetry": "Ag", "relative_intensity": null, "raman_active": true, "kinetic_energy": "O 90%", "motion": "stretches S–O"}, {"frequency_cm-1": 1091, "symmetry": "Bu (⊥ b)", "relative_intensity": 47, "raman_active": false, "kinetic_energy": "O 73%, S 27%", "motion": "stretches S–O"}, {"frequency_cm-1": 1118, "symmetry": "Ag", "relative_intensity": null, "raman_active": true, "kinetic_energy": "O 70%, S 30%", "motion": "stretches S–O antisymmetrically"}, {"frequency_cm-1": 1240, "symmetry": "Bu (⊥ b)", "relative_intensity": 34, "raman_active": false, "kinetic_energy": "O 57%, S 43%", "motion": "stretches S–O antisymmetrically"}, {"frequency_cm-1": 1298, "symmetry": "Ag", "relative_intensity": null, "raman_active": true, "kinetic_energy": "O 55%, S 45%", "motion": "stretches S–O antisymmetrically"}]}, "structure": {"cell": {"a": 8.401, "b": 5.118, "c": 7.344, "beta": 92.7}, "sites": [["Ag", "2a", 0, 0, 0], ["Pt", "2c", 0, 0, 0.5], ["S", "4i", 0.3643, 0, 0.2839], ["O", "4i", 0.2816, 0, 0.1075], ["O", "4i", 0.2702, 0, 0.4447], ["O", "8j", 0.0253, 0.2611, 0.7091]], "relaxed_in": "r²SCAN", "starting_structure": "a calculated one, made by putting other elements into a structure from the Materials Project or the Crystallography Open Database and relaxing it with the learned potential PET-OMat"}, "ground_state": {"method": "r²SCAN", "program": "dft", "energy_above_hull_meV_per_atom": 22, "magnetic_order": "antiferromagnetic"}, "notes_on_the_results": {"notes": ["The Born charges, as means over directions and each element's atoms, are 1.44 for Ag, 2.91 for Pt, 4.22 for S and −1.60 for O. A line's dipole needn't follow from the mean Born charges, since their principal values run from 1.14 to 1.84 for Ag, from 2.25 to 3.49 for Pt, from 3.05 to 5.47 for S and from −3.55 to −0.64 for O.", "The remaining notes are on the crystal's structure and ground state.", "Without a U, the gap in r²SCAN of a compound with moments on an open d shell can be several times too narrow."]}, "run_times": {"this_property": ["r²SCAN finite-difference Γ-point phonons with their ground state (24 atoms, 80 k-points, spin-polarised): 13 min on 16 vCPUs (AMD EPYC).", "r²SCAN single point with Berry-phase polarisation, 23 runs (24 atoms, 320 k-points, spin-polarised): 35 s to 1.8 min each on 16 vCPUs (AMD EPYC), summing to 31 min.", "HSE06 single point (24 atoms, 24 k-points, spin-polarised): 52 s on 16 vCPUs (AMD EPYC).", "HSE06 DFPT permittivity and Born charges with their ground state (24 atoms, 24 k-points, further k-points of its own for the field's response, spin-polarised): 5.7 min on 32 vCPUs (AMD EPYC).", "Together these used 15 vCPU-hours."]}}